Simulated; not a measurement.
{"formula": "RhZn6", "space_group": "Cmmm", "property": "Bader charges", "method": {"name": "r²SCAN, with Bader's analysis of the density", "program": "our DFT code", "known_error": "In our tests on over 100 crystals, our DFT code's and VASP's mean charges of an element differed by 0.01 e in the median, and by about 0.3 e at most, in perchlorates, where our DFT code's match a calculation with all the electrons."}, "notes": ["Sites are numbered by element in the order of the structure's list, and are given only where an element's atoms differ by 0.05 e or more.", "A Bader charge is not an oxidation state: in a salt it's usually smaller, and in an alloy it also counts how the atoms share the space.", "Our own script averages the atoms' charges, and gives any maximum of the density on a bond between two like atoms of a non-metal or metalloid to those atoms.", "Electrons between the atoms, as in an electride, count as an atom's unless the density has a maximum there."], "values": {"mean_charges_e": {"Rh": -0.84, "Zn": 0.14}, "charges_of_unlike_sites_e": {"Zn1": 0.19, "Zn2": 0.15, "Zn3": 0.08}, "mean_basin_volumes_Å3": {"Rh": 18.2, "Zn": 14.2}}, "structure": {"cell": {"a": 6.524, "b": 7.987, "c": 3.962}, "sites": [["Rh", "2a", 0, 0, 0], ["Zn", "4e", 0.25, 0.25, 0], ["Zn", "4h", 0.3, 0, 0.5], ["Zn", "4j", 0, 0.2139, 0.5]], "relaxed_in": "r²SCAN", "starting_structure": "a calculated one, made by putting other elements into a structure from the Materials Project or the Crystallography Open Database and relaxing it with the learned potential PET-OMat"}, "ground_state": {"method": "r²SCAN", "program": "our DFT code", "energy_above_hull_meV_per_atom": 40, "magnetic_order": "none"}, "run_times": {"this_property": ["Our DFT code, r²SCAN single point with Bader charges (7 atoms, 900 k-points): 23 s on 4 vCPUs (AMD EPYC)."]}}